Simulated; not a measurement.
{"formula": "Ca2CuGe3", "space_group": "P6/mmm", "property": "optical response and colour of a metal", "method": {"name": "r²SCAN", "program": "dft", "known_error": "In our tests on 21 metals, its reflectance near 633 nm missed the measured one by 4 percentage points in the median, but by 19 to 28 in copper, TiN and AuAl₂, and in an earlier test by 38 in VN."}, "notes": ["The spectrum is that of independent particles, without local fields or spin–orbit coupling. The free electrons' damping isn't calculated, but taken as 0.1 eV. The transitions between bands are smeared by 0.1 eV, and their lifetimes, which would smooth peaks and dips, are left out.", "The lowest plasmon is taken as the first energy at which ε₁ rises through zero with an ε₂ under 2, or under 5 if that zero is sharp. The strongest peak of energy loss can lie far higher. Over 8 eV ε₁ often grazes zero, so the plasmon can be many eV wide, and another zero could have counted. Its energy hasn't been tested against measurement."], "values": {"unscreened_plasma_energy_of_free_electrons_eV": 2.92, "least_unscreened_plasma_energy_over_polarisations_eV": 2.53, "polarisation_of_plasmon_and_onset": "along c", "lowest_plasmon_eV": 14.04, "interband_onset_eV": null, "reflectance_percent": {"450 nm": 51, "550 nm": 44, "633 nm": 39, "650 nm": 39}, "permittivity_at_633_nm": {"ε1": 15, "ε2": 15}, "interband_ε2": {"0.5 eV": 11, "0.75 eV": 17, "1 eV": 11, "1.25 eV": 7.4, "1.5 eV": 7.1, "2 eV": 15, "3 eV": 14, "5 eV": 7.1}, "colour_CIELAB": {"L*": 72, "a*": -3, "b*": -7, "C*": 7}, "sunlight_absorbed_by_an_opaque_piece_percent": 56, "daylight_through_a_10_nm_film_percent": 36, "width_of_hyperbolic_range_eV": 0.0, "absorption_of_a_small_sphere_in_water_um2_per_um3": {"400 to 700 nm": 8.9, "700 to 1350 nm": 8.2}, "mean_interband_ε2_from_800_to_2500_nm": 11}, "structure": {"cell": {"a": 8.266, "c": 4.348}, "sites": [["Ca", "1a", 0, 0, 0], ["Ca", "3f", 0.5, 0, 0], ["Cu", "2d", "1/3", "2/3", 0.5], ["Ge", "6m", 0.1711, 0.3422, 0.5]], "relaxed_in": "r²SCAN", "starting_structure": "a calculated one, made by putting other elements into a structure from the Materials Project or the Crystallography Open Database and relaxing it with the learned potential PET-OMat"}, "ground_state": {"method": "r²SCAN", "program": "dft", "energy_above_hull_meV_per_atom": 10, "magnetic_order": "none"}, "notes_on_the_results": {"notes": ["A reflectance is a flat surface's at normal incidence, and the colour is that of its mirror reflection in daylight. They and ε are means over polarisations. The film is free-standing, and the sunlight is AM1.5G. The sphere is far smaller than the wavelength, and a value for a range is a mean over photon energy.", "The crystal is so anisotropic that the film is calculated from the whole tensor of ε, and not from its mean. The film's value is the daylight that passes through flat grains which are much wider than the wavelength, averaged over all their orientations, for unpolarised light that falls face on. A single crystal 10 nm thick would pass 15 to 45%, depending on its orientation. A film whose grains are far smaller than its thickness would pass 26%, by Bruggeman's effective medium. We haven't tested either model of the grains against a measured film, and grains of a size between them can give a value outside both.", "The free electrons' plasma energy is 2.92 eV (2.5 across c and 3.6 along c). The plasmon is given for light polarised along c, where the crystal conducts best. That polarisation's ε₁ first rises through zero at 1.36 eV, but with an ε₂ of 3.2 that is too damped to count as a plasmon. With such a loss a zero counts only if its width is under a fifth of its energy, and this one's width is 0.54 eV. The lowest zero that is sharp, or has little loss, is the plasmon at 14.04 eV.", "Up to 8 eV, the mean ε₂ of the transitions between bands has local peaks of 17 at 0.7 eV and 21 at 2.4 eV. For light polarised along c, the ε₂ of the transitions between bands is already over 1 at 0.3 eV, the lowest energy that is looked at, so no onset is given. A clear window, in which it stays under 1 just above the plasmon, is looked for only where the plasmon lies under 5 eV.", "At 633 nm, by axis, ε is 20 + 22i across c and 4.8 + 1.9i along c. Depending on the polarisation, it reflects 51% across c and 16% along c, a contrast of 35 points.", "Between 0.5 and 5 eV, a small sphere of it in water absorbs with its most prominent peak at 1.18 eV, where its cross-section for each volume is 12 μm² per μm³ and ε is −2.6 + 4.2i for the polarisation that absorbs most. By 5 eV that cross-section has risen further, to 62. The sphere's plasmon needs ε₁ near −3.5 and a small ε₂.", "From 2.56 eV to 6.55 eV, ε₁ is negative for one polarisation and positive for another, and that is the widest of several such stretches. But to count as hyperbolic it has to be larger in size than ε₂ in both, and no such range is 0.05 eV wide. Within that stretch it comes nearest at 5.04 eV, where ε is −3.4 + 7.4i across c and 3.0 + 6.6i along c.", "The remaining notes are on the crystal's structure and ground state.", "The crystal lies 10 meV per atom above another structure of this formula, one from Alexandria in space group Fmmm."]}, "run_times": {"this_property": ["r²SCAN single point with independent-particle optics (12 atoms, 270 k-points, 176 bands, k·p interpolation between the k-points): 2.1 min on 4 vCPUs (AMD EPYC)."]}}